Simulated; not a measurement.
{"series": "One layer on MoSiGeN₄ (N–Si–N–Mo–N–Ge–N from the bottom), parallel, on a common lattice", "what_changes": "the upper layer", "about": "These values are gathered from the members' own records, and the series may have further members that aren't given here. A pair of members is compared in the methods that have both. The methods disagree on it if two put it in opposite orders, each by more than any stated margin, and it's otherwise too close to tell if one is within that margin. Signs are counted likewise. A percentage is null where the mean size is within the margin. Agreement between methods doesn't show that they're right.", "quantities": [{"quantity": "the size of the change in the potential's step between the two hollow stackings, in mV", "methods_and_checks": ["Plane-wave PAW DFT in VASP, for free-standing layers with static nuclei, each in its method's own structure. Any values in HSE06 or the RPA are instead single points on the r²SCAN+rVV10 structures. Each layer's type of structure is assumed, and it may never have been made in that form. r²SCAN+rVV10's steps are 10% off measured ones in bilayers and 20% in thicker stacks, for BN and dichalcogenides. It puts MoS₂'s above those of WS₂, MoSe₂ and WSe₂, where the one study of all four puts it lowest. Barriers, binding energies and gaps weren't checked against measurements, and the one wall's width that was is 51% too large. "], "members": [{"member": "MoSiGeN₄ (N–Ge–N–Mo–N–Si–N from the bottom)", "r²SCAN+rVV10": 179.4, "LDA": 179.9, "HSE06-D3(BJ)": 180.2}, {"member": "MoSiGeN₄ (N–Si–N–Mo–N–Ge–N from the bottom)", "r²SCAN+rVV10": 241.7, "LDA": 261.8, "HSE06-D3(BJ)": 239.7}], "agreement": {"margin": 1.0, "all methods": {"on_each_member's_sign": {"agree": 2, "disagree": 0}, "on_each_pair's_order": {"agree": 1, "disagree": 0}}, "LDA against r²SCAN+rVV10": {"on_each_member's_sign": {"agree": 2, "disagree": 0}, "on_each_pair's_order": {"agree": 1, "disagree": 0}, "mean_difference": 10.3, "mean_absolute_difference_as_percent_of_the_mean_size": 4.9, "mean_absolute_difference_in_changes_between_members_as_percent_of_their_mean_size": 31.5}, "HSE06-D3(BJ) against r²SCAN+rVV10": {"on_each_member's_sign": {"agree": 2, "disagree": 0}, "on_each_pair's_order": {"agree": 1, "disagree": 0}, "mean_difference": -0.6, "mean_absolute_difference_as_percent_of_the_mean_size": 0.7, "mean_absolute_difference_in_changes_between_members_as_percent_of_their_mean_size": 4.5}}}, {"quantity": "the barrier to sliding out of the lower hollow, in meV per cell"}, {"quantity": "the binding energy, in meV/Å²"}, {"quantity": "the spacing in the lower hollow, in Å", "methods_and_checks": ["Plane-wave PAW DFT in VASP, for free-standing layers with static nuclei, each in its method's own structure. Any values in HSE06 or the RPA are instead single points on the r²SCAN+rVV10 structures. Each layer's type of structure is assumed, and it may never have been made in that form. r²SCAN+rVV10's steps are 10% off measured ones in bilayers and 20% in thicker stacks, for BN and dichalcogenides. It puts MoS₂'s above those of WS₂, MoSe₂ and WSe₂, where the one study of all four puts it lowest. Barriers, binding energies and gaps weren't checked against measurements, and the one wall's width that was is 51% too large. "], "members": [{"member": "MoSiGeN₄ (N–Ge–N–Mo–N–Si–N from the bottom)", "r²SCAN+rVV10": 2.852, "LDA": 2.857}, {"member": "MoSiGeN₄ (N–Si–N–Mo–N–Ge–N from the bottom)", "r²SCAN+rVV10": 2.916, "LDA": 2.887}], "agreement": {"margin": 0.005, "all methods": {"on_each_member's_sign": {"agree": 2, "disagree": 0}, "on_each_pair's_order": {"agree": 1, "disagree": 0}}, "LDA against r²SCAN+rVV10": {"on_each_member's_sign": {"agree": 2, "disagree": 0}, "on_each_pair's_order": {"agree": 1, "disagree": 0}, "mean_difference": -0.012, "mean_absolute_difference_as_percent_of_the_mean_size": 0.6, "mean_absolute_difference_in_changes_between_members_as_percent_of_their_mean_size": 53.1}}}, {"quantity": "the gap in the hollow that is lower in r²SCAN+rVV10, in eV", "methods_and_checks": ["Plane-wave PAW DFT in VASP, for free-standing layers with static nuclei, each in its method's own structure. Any values in HSE06 or the RPA are instead single points on the r²SCAN+rVV10 structures. Each layer's type of structure is assumed, and it may never have been made in that form. r²SCAN+rVV10's steps are 10% off measured ones in bilayers and 20% in thicker stacks, for BN and dichalcogenides. It puts MoS₂'s above those of WS₂, MoSe₂ and WSe₂, where the one study of all four puts it lowest. Barriers, binding energies and gaps weren't checked against measurements, and the one wall's width that was is 51% too large. "], "members": [{"member": "MoSiGeN₄ (N–Ge–N–Mo–N–Si–N from the bottom)", "r²SCAN+rVV10": 1.309, "LDA": 1.172, "HSE06": 1.728}, {"member": "MoSiGeN₄ (N–Si–N–Mo–N–Ge–N from the bottom)", "r²SCAN+rVV10": 0.811, "LDA": 0.662, "HSE06": 1.21}], "agreement": {"margin": 0.02, "all methods": {"on_each_member's_sign": {"agree": 2, "disagree": 0}, "on_each_pair's_order": {"agree": 1, "disagree": 0}}, "LDA against r²SCAN+rVV10": {"on_each_member's_sign": {"agree": 2, "disagree": 0}, "on_each_pair's_order": {"agree": 1, "disagree": 0}, "mean_difference": -0.143, "mean_absolute_difference_as_percent_of_the_mean_size": 13.5, "mean_absolute_difference_in_changes_between_members_as_percent_of_their_mean_size": 2.4}, "HSE06 against r²SCAN+rVV10": {"on_each_member's_sign": {"agree": 2, "disagree": 0}, "on_each_pair's_order": {"agree": 1, "disagree": 0}, "mean_difference": 0.409, "mean_absolute_difference_as_percent_of_the_mean_size": 38.6, "mean_absolute_difference_in_changes_between_members_as_percent_of_their_mean_size": 4.0}}}]}